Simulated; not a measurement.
{"material": "monolayer ZrS₂ on Al(111)", "family": "contacts to monolayer semiconductors", "design": {"channel": "ZrS2", "contact": "Al", "face": null}, "system": "monolayer ZrS₂ on Al(111)", "channel": "ZrS₂", "contact": "Al", "contact_structure": "fcc", "contact_face": "(111)", "method": "One unstrained sheet on a slab of the contact, relaxed in r²SCAN+rVV10 by our DFT code, with 0.1 eV of Gaussian smearing, from a structure that the learned potential PET-MAD had chosen and relaxed. The Fermi level and the electrostatic potential are from r²SCAN+rVV10 single points in our DFT code. The work of separation is from r²SCAN+rVV10 single points on the whole and its two parts, in our DFT code. The free sheet's HSE06 band edges, from our DFT code, with corrections for spin–orbit coupling and the k-mesh from r²SCAN+rVV10 in VASP 6.6.1 (our patched build), are placed by the electrostatic potential at the sheet's innermost atoms. The values are the cells' weighted mean. The sheet can shift the work function even of this contact's underside, so that is taken from a single point on each bare slab, with the contact's atoms left in place, in r²SCAN+rVV10 in our DFT code. The change in the vacuum level is counted from that bare underside too, so it includes any change that the sheet makes by moving the contact's top atoms.", "check_against_measurements": {"summary": "Against published spectra of 18 monolayers on clean conductors (such as those of Bruix et al.), hole barriers were 0.20 eV off (root mean square, and 0.64 at worst), and the change from one channel to another 0.13 eV off, while three monolayer transistors' electron barriers (Xing et al. and Liu et al.) were 0.16 to 0.63 eV under the calculated ones. The change from one contact to another is much less sure: in those spectra it was 0.23 eV off, no better than predicting no change (0.20), and in devices, mostly of thicker flakes that were calculated as one sheet, it was 0.34 eV off against 0.42, a gain that rests on one laboratory's series, with only 5 of 14 large calculated changes measured at half their size or more. One more measured contact gave no result, as its relaxation didn't settle. A later comparison, with one spectrum each of MoSSe, WSSe, PtTe₂, phosphorene, arsenene and PbI₂ (such as that of Sakano et al.), was worse: their hole barriers were 0.38 eV off (0.73 for phosphorene), and a change of channel 0.41 eV, against 0.73 for predicting none. Beyond those, only the dichalcogenides of Mo and W, PtSe₂, InSe and GaSe were compared. The other properties, the metallic compounds and most of the other contacts weren't.", "properties": {"electron barrier": {"bar": "missed, with an error of 0.23 eV in a change of contact in spectra, against 0.20 for predicting no change, though it met the bar in devices and, over all the spectra, for a change of channel", "least_change_taken_as_resolved": "0.45 eV"}, "hole barrier": {"bar": "missed, with an error of 0.23 eV in a change of contact in spectra, against 0.20 for predicting no change, though it met the bar in devices and, over all the spectra, for a change of channel", "least_change_taken_as_resolved": "0.45 eV"}}, "failed": {"a barrier's change between two contacts, against spectra": "an error in a change of 0.23 eV, against a bar of 0.40 and 0.20 for predicting no change, though it beat that against devices"}}, "limits": "This is an ideal, clean and static contact to an undoped sheet, unlike a metal that is evaporated straight onto one. The free sheet's edges are moved rigidly, which leaves out the contact's screening of the gap and the mixing of their states. Barriers read from transistors can be far lower. Only pure Fe, Co and Ni have spin, and no charge density wave is looked for, though a contact's free top layer can relax into one. A thin slab's work function and the change in its vacuum level swing with its thickness, and the sheet can settle differently on each slab. Here the two slabs' changes are 0.00 eV apart (0.0% of the work function).", "definitions": "The electron barrier is the sheet's conduction edge less the Fermi level, and the hole barrier the Fermi level less its valence edge. The spacing is between the two facing planes of atoms. The work of separation parts the two without letting either relax.", "free_sheet": {"structure": "1T", "lattice_A": [3.678, 3.678], "ionisation_energy_eV": 7.059, "electron_affinity_eV": 5.073}, "values": {"electron_barrier_eV": null, "hole_barrier_eV": null, "work_function_of_slab_underside_eV": 4.142, "vacuum_level_change_on_adding_sheet_eV": 1.103, "rigid_work_of_separation_J_per_m2": 0.705, "spacing_between_outer_planes_A": 2.612}, "cells": [{"contact_thickness": "4 planes", "contact_strains": [-0.004, -0.004], "area_A2": 82.01, "weight": 0.5, "values": {"electron_barrier_eV": null, "hole_barrier_eV": null, "work_function_of_slab_underside_eV": 4.102, "vacuum_level_change_on_adding_sheet_eV": 1.104, "rigid_work_of_separation_J_per_m2": 0.746, "spacing_between_outer_planes_A": 2.552}, "largest_force_eV_per_A": 0.026, "structure_from_learned_potential": {"cell_A": [[-1.839, 9.556, 0.0], [-7.356, -6.371, 0.0], [0.0, 0.0, 26.6]], "symbols": ["Zr", "S", "S", "Zr", "S", "S", "Zr", "S", "S", "Zr", "S", "S", "Zr", "S", "S", "Zr", "S", "S", "Zr", "S", "S", "Al", "Al", "Al", "Al", "Al", "Al", "Al", "Al", "Al", "Al", "Al", "Al", "Al", "Al", "Al", "Al", "Al", "Al", "Al", "Al", "Al", "Al", "Al", "Al", "Al", "Al", "Al", "Al", "Al", "Al", "Al", "Al", "Al", "Al", "Al", "Al", "Al", "Al", "Al", "Al", "Al", "Al", "Al", "Al", "Al", "Al", "Al", "Al"], "positions_A": [[-8.284, 2.645, 18.209], [-8.322, 4.795, 19.598], [-6.443, 3.716, 16.692], [-10.126, 5.832, 18.098], [-10.124, 7.965, 19.509], [-8.264, 6.838, 16.607], [-6.453, 5.847, 18.208], [-6.432, 8.002, 19.552], [-4.673, 6.866, 16.595], [-8.273, 9.029, 18.102], [-8.276, 11.109, 19.6], [-6.439, 10.162, 16.597], [-2.773, 5.849, 18.095], [-2.805, 7.952, 19.55], [-0.875, 6.952, 16.607], [-4.605, 9.026, 18.07], [-4.575, 11.121, 19.551], [-2.7, 10.046, 16.598], [-6.434, 12.213, 18.206], [-6.41, 14.36, 19.595], [-4.67, 13.289, 16.605], [-0.038, 0.058, 14.119], [-0.924, 4.784, 13.848], [-1.846, 2.133, 13.877], [-2.765, -0.526, 13.841], [-3.622, -3.178, 14.121], [-2.761, 6.907, 13.874], [-3.645, 4.207, 14.124], [-4.632, 1.546, 14.116], [-5.524, -1.06, 13.879], [-6.42, -3.654, 14.124], [-6.442, 3.725, 14.2], [-7.422, 1.058, 14.127], [-7.663, 2.654, 11.637], [-6.743, -2.124, 11.637], [-0.306, 1.593, 11.637], [-1.226, -1.062, 11.637], [-3.985, 5.84, 11.637], [-1.226, 6.371, 11.637], [-2.146, 3.716, 11.637], [-3.065, 1.062, 11.637], [-3.985, -1.593, 11.637], [-4.904, -4.247, 11.637], [-4.904, 3.185, 11.637], [-5.824, 0.531, 11.637], [-6.13, 2.124, 9.327], [-5.211, -2.654, 9.327], [-7.969, 4.247, 9.327], [-1.533, 7.963, 9.327], [-2.452, 5.309, 9.327], [-7.05, -0.531, 9.327], [-0.613, 3.185, 9.327], [-1.533, 0.531, 9.327], [-2.452, -2.124, 9.327], [-5.211, 4.778, 9.327], [-3.372, 2.654, 9.327], [-4.291, 0.0, 9.327], [-4.598, 1.593, 7.0], [-5.517, 6.371, 7.0], [-6.437, 3.716, 7.0], [-7.356, 1.062, 7.0], [-0.92, 4.778, 7.0], [-5.517, -1.062, 7.0], [-6.437, -3.716, 7.0], [0.0, 0.0, 7.0], [-2.759, 6.902, 7.0], [-3.678, 4.247, 7.0], [-1.839, 2.124, 7.0], [-2.759, -0.531, 7.0]]}, "structure_after_dft": {"cell_A": [[-1.839, 9.556, 0.0], [-7.356, -6.371, 0.0], [0.0, 0.0, 26.6]], "symbols": ["Zr", "S", "S", "Zr", "S", "S", "Zr", "S", "S", "Zr", "S", "S", "Zr", "S", "S", "Zr", "S", "S", "Zr", "S", "S", "Al", "Al", "Al", "Al", "Al", "Al", "Al", "Al", "Al", "Al", "Al", "Al", "Al", "Al", "Al", "Al", "Al", "Al", "Al", "Al", "Al", "Al", "Al", "Al", "Al", "Al", "Al", "Al", "Al", "Al", "Al", "Al", "Al", "Al", "Al", "Al", "Al", "Al", "Al", "Al", "Al", "Al", "Al", "Al", "Al", "Al", "Al", "Al"], "positions_A": [[-8.282, 2.645, 18.13], [-8.316, 4.791, 19.51], [-6.441, 3.718, 16.595], [-10.125, 5.838, 18.015], [-10.119, 7.965, 19.423], [-8.259, 6.84, 16.514], [-6.451, 5.849, 18.131], [-6.432, 8.002, 19.466], [-4.666, 6.865, 16.507], [-8.274, 9.024, 18.015], [-8.272, 11.114, 19.51], [-6.442, 10.164, 16.506], [-2.762, 5.849, 18.015], [-2.799, 7.955, 19.467], [-0.879, 6.954, 16.513], [-4.602, 9.028, 17.997], [-4.574, 11.125, 19.467], [-2.698, 10.053, 16.506], [-6.43, 12.217, 18.13], [-6.413, 14.362, 19.51], [-4.668, 13.288, 16.513], [-0.03, 0.043, 14.042], [-0.919, 4.778, 13.838], [-1.85, 2.125, 13.855], [-2.758, -0.531, 13.833], [-3.626, -3.179, 14.045], [-2.752, 6.91, 13.855], [-3.652, 4.216, 14.047], [-4.62, 1.546, 14.042], [-5.513, -1.071, 13.855], [-6.422, -3.676, 14.047], [-6.437, 3.717, 14.131], [-7.398, 1.056, 14.046], [-7.663, 2.654, 11.626], [-6.743, -2.124, 11.626], [-0.306, 1.593, 11.626], [-1.226, -1.062, 11.626], [-3.985, 5.84, 11.626], [-1.226, 6.371, 11.626], [-2.146, 3.716, 11.626], [-3.065, 1.062, 11.626], [-3.985, -1.593, 11.626], [-4.904, -4.247, 11.626], [-4.904, 3.185, 11.626], [-5.824, 0.531, 11.626], [-6.13, 2.124, 9.406], [-5.211, -2.654, 9.406], [-7.969, 4.247, 9.406], [-1.533, 7.963, 9.406], [-2.452, 5.309, 9.406], [-7.05, -0.531, 9.406], [-0.613, 3.185, 9.406], [-1.533, 0.531, 9.406], [-2.452, -2.124, 9.406], [-5.211, 4.778, 9.406], [-3.372, 2.654, 9.406], [-4.291, 0.0, 9.406], [-4.598, 1.593, 7.121], [-5.517, 6.371, 7.121], [-6.437, 3.716, 7.121], [-7.356, 1.062, 7.121], [-0.92, 4.778, 7.121], [-5.517, -1.062, 7.121], [-6.437, -3.716, 7.121], [0.0, 0.0, 7.121], [-2.759, 6.902, 7.121], [-3.678, 4.247, 7.121], [-1.839, 2.124, 7.121], [-2.759, -0.531, 7.121]]}}, {"contact_thickness": "5 planes", "contact_strains": [-0.004, -0.004], "area_A2": 82.01, "weight": 0.5, "values": {"electron_barrier_eV": null, "hole_barrier_eV": null, "work_function_of_slab_underside_eV": 4.181, "vacuum_level_change_on_adding_sheet_eV": 1.103, "rigid_work_of_separation_J_per_m2": 0.663, "spacing_between_outer_planes_A": 2.671}, "largest_force_eV_per_A": 0.022, "structure_from_learned_potential": {"cell_A": [[-1.839, 9.556, 0.0], [-7.356, -6.371, 0.0], [0.0, 0.0, 28.932]], "symbols": ["Zr", "S", "S", "Zr", "S", "S", "Zr", "S", "S", "Zr", "S", "S", "Zr", "S", "S", "Zr", "S", "S", "Zr", "S", "S", "Al", "Al", "Al", "Al", "Al", "Al", "Al", "Al", "Al", "Al", "Al", "Al", "Al", "Al", "Al", "Al", "Al", "Al", "Al", "Al", "Al", "Al", "Al", "Al", "Al", "Al", "Al", "Al", "Al", "Al", "Al", "Al", "Al", "Al", "Al", "Al", "Al", "Al", "Al", "Al", "Al", "Al", "Al", "Al", "Al", "Al", "Al", "Al", "Al", "Al", "Al", "Al", "Al", "Al", "Al", "Al", "Al", "Al", "Al", "Al"], "positions_A": [[-8.285, 2.643, 20.54], [-8.32, 4.792, 21.931], [-6.441, 3.716, 19.026], [-10.125, 5.831, 20.434], [-10.122, 7.963, 21.846], [-8.263, 6.837, 18.942], [-6.452, 5.847, 20.542], [-6.432, 8.002, 21.887], [-4.671, 6.865, 18.931], [-8.272, 9.028, 20.436], [-8.275, 11.109, 21.932], [-6.438, 10.161, 18.932], [-2.772, 5.848, 20.432], [-2.804, 7.952, 21.885], [-0.876, 6.948, 18.942], [-4.604, 9.025, 20.406], [-4.575, 11.12, 21.886], [-2.7, 10.046, 18.933], [-6.432, 12.212, 20.539], [-6.41, 14.359, 21.93], [-4.667, 13.289, 18.94], [-0.038, 0.057, 16.451], [-0.924, 4.782, 16.177], [-1.847, 2.131, 16.198], [-2.765, -0.528, 16.166], [-3.622, -3.178, 16.452], [-2.761, 6.907, 16.196], [-3.644, 4.206, 16.456], [-4.632, 1.544, 16.447], [-5.523, -1.062, 16.2], [-6.42, -3.656, 16.456], [-6.442, 3.724, 16.533], [-7.421, 1.058, 16.457], [-7.663, 2.654, 13.967], [-6.743, -2.124, 13.967], [-0.306, 1.593, 13.967], [-1.226, -1.062, 13.967], [-3.985, 5.84, 13.967], [-1.226, 6.371, 13.967], [-2.146, 3.716, 13.967], [-3.065, 1.062, 13.967], [-3.985, -1.593, 13.967], [-4.904, -4.247, 13.967], [-4.904, 3.185, 13.967], [-5.824, 0.531, 13.967], [-6.13, 2.124, 11.65], [-5.211, -2.654, 11.65], [-7.969, 4.247, 11.65], [-1.533, 7.963, 11.65], [-2.452, 5.309, 11.65], [-7.05, -0.531, 11.65], [-0.613, 3.185, 11.65], [-1.533, 0.531, 11.65], [-2.452, -2.124, 11.65], [-5.211, 4.778, 11.65], [-3.372, 2.654, 11.65], [-4.291, 0.0, 11.65], [-4.598, 1.593, 9.333], [-5.517, 6.371, 9.333], [-6.437, 3.716, 9.333], [-7.356, 1.062, 9.333], [-0.92, 4.778, 9.333], [-5.517, -1.062, 9.333], [-6.437, -3.716, 9.333], [0.0, 0.0, 9.333], [-2.759, 6.902, 9.333], [-3.678, 4.247, 9.333], [-1.839, 2.124, 9.333], [-2.759, -0.531, 9.333], [-3.065, 1.062, 7.0], [-3.985, 5.84, 7.0], [-4.904, 3.185, 7.0], [-5.824, 0.531, 7.0], [-6.743, -2.124, 7.0], [-3.985, -1.593, 7.0], [-4.904, -4.247, 7.0], [-7.663, 2.654, 7.0], [-1.226, 6.371, 7.0], [-2.146, 3.716, 7.0], [-0.306, 1.593, 7.0], [-1.226, -1.062, 7.0]]}, "structure_after_dft": {"cell_A": [[-1.839, 9.556, 0.0], [-7.356, -6.371, 0.0], [0.0, 0.0, 28.932]], "symbols": ["Zr", "S", "S", "Zr", "S", "S", "Zr", "S", "S", "Zr", "S", "S", "Zr", "S", "S", "Zr", "S", "S", "Zr", "S", "S", "Al", "Al", "Al", "Al", "Al", "Al", "Al", "Al", "Al", "Al", "Al", "Al", "Al", "Al", "Al", "Al", "Al", "Al", "Al", "Al", "Al", "Al", "Al", "Al", "Al", "Al", "Al", "Al", "Al", "Al", "Al", "Al", "Al", "Al", "Al", "Al", "Al", "Al", "Al", "Al", "Al", "Al", "Al", "Al", "Al", "Al", "Al", "Al", "Al", "Al", "Al", "Al", "Al", "Al", "Al", "Al", "Al", "Al", "Al", "Al"], "positions_A": [[-8.29, 2.64, 20.567], [-8.306, 4.781, 21.959], [-6.443, 3.715, 19.035], [-10.122, 5.835, 20.482], [-10.122, 7.962, 21.897], [-8.27, 6.853, 18.988], [-6.45, 5.85, 20.569], [-6.437, 7.99, 21.927], [-4.655, 6.871, 18.98], [-8.28, 9.024, 20.482], [-8.276, 11.124, 21.958], [-6.444, 10.143, 18.98], [-2.766, 5.84, 20.482], [-2.793, 7.954, 21.927], [-0.893, 6.934, 18.988], [-4.604, 9.024, 20.463], [-4.584, 11.128, 21.927], [-2.716, 10.056, 18.979], [-6.429, 12.209, 20.568], [-6.427, 14.35, 21.959], [-4.651, 13.283, 18.988], [-0.026, 0.034, 16.378], [-0.919, 4.778, 16.208], [-1.845, 2.124, 16.211], [-2.758, -0.531, 16.189], [-3.634, -3.179, 16.383], [-2.754, 6.906, 16.211], [-3.654, 4.219, 16.384], [-4.614, 1.552, 16.378], [-5.514, -1.068, 16.211], [-6.424, -3.682, 16.383], [-6.437, 3.716, 16.524], [-7.392, 1.055, 16.38], [-7.663, 2.654, 13.943], [-6.743, -2.124, 13.943], [-0.306, 1.593, 13.943], [-1.226, -1.062, 13.943], [-3.985, 5.84, 13.943], [-1.226, 6.371, 13.943], [-2.146, 3.716, 13.943], [-3.065, 1.062, 13.943], [-3.985, -1.593, 13.943], [-4.904, -4.247, 13.943], [-4.904, 3.185, 13.943], [-5.824, 0.531, 13.943], [-6.13, 2.124, 11.642], [-5.211, -2.654, 11.642], [-7.969, 4.247, 11.642], [-1.533, 7.963, 11.642], [-2.452, 5.309, 11.642], [-7.05, -0.531, 11.642], [-0.613, 3.185, 11.642], [-1.533, 0.531, 11.642], [-2.452, -2.124, 11.642], [-5.211, 4.778, 11.642], [-3.372, 2.654, 11.642], [-4.291, 0.0, 11.642], [-4.598, 1.593, 9.344], [-5.517, 6.371, 9.344], [-6.437, 3.716, 9.344], [-7.356, 1.062, 9.344], [-0.92, 4.778, 9.344], [-5.517, -1.062, 9.344], [-6.437, -3.716, 9.344], [0.0, 0.0, 9.344], [-2.759, 6.902, 9.344], [-3.678, 4.247, 9.344], [-1.839, 2.124, 9.344], [-2.759, -0.531, 9.344], [-3.065, 1.062, 6.997], [-3.985, 5.84, 6.997], [-4.904, 3.185, 6.997], [-5.824, 0.531, 6.997], [-6.743, -2.124, 6.997], [-3.985, -1.593, 6.997], [-4.904, -4.247, 6.997], [-7.663, 2.654, 6.997], [-1.226, 6.371, 6.997], [-2.146, 3.716, 6.997], [-0.306, 1.593, 6.997], [-1.226, -1.062, 6.997]]}}], "notes_on_the_results": {"why_null": "Values of electron_barrier_eV and hole_barrier_eV that aren't known to be sound are left out."}, "run_times": ["starting structure from the learned potential PET-MAD, 2 runs (69 to 81 atoms): 28 to 36 s each on 16 vCPUs (Intel Xeon).", "r²SCAN+rVV10 relaxation in our DFT code, 2 runs (69 to 81 atoms): 99 s each on 16 vCPUs (AMD EPYC).", "r²SCAN+rVV10 single point in our DFT code, 2 runs (69 to 81 atoms): 92 to 99 s each on 60 vCPUs (AMD EPYC).", "r²SCAN+rVV10 single points on the whole and its two parts in our DFT code, 2 runs (69 to 81 atoms): 48 to 77 s each on 16 vCPUs (AMD EPYC).", "single point in r²SCAN+rVV10, in our DFT code, 2 runs (48 to 60 atoms): 29 to 40 s each on 16 vCPUs (AMD EPYC)."]}